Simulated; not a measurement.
{"material": "amorphous P₂O₅ on Si₃Ge", "family": "amorphous insulators on silicon, germanium and other cubic channels", "design": {"channel": "Si3Ge", "host": "P", "guest": null, "share": 0.4, "nitrogen": 0}, "what": "one periodic stack of amorphous P₂O₅ and Si₃Ge(001), with two interfaces", "formula": "Ge24O106P36Si64", "method": "A stack is periodic, with two abrupt interfaces on Si₃Ge(001), and has no native oxide, interlayer, hydrogen or fixed charge. The insulator has just enough extra anions to take the electrons of the faces' cut bonds. The channel is an unstrained, ordered cell of eight atoms, and not a random alloy. The insulator was melted and quenched between the faces by the learned potential PET-MAD, with every mass set to 25 u, under restraints that keep the channel whole, its back bonds free of anions, the anions apart and the film unpolarised. Then r²SCAN relaxed it for up to about eight steps at one k-point, with the channel's inner planes held, and lined up the two sides by the potentials at their atoms. The insulator's edges are medians over 6 cells of the glass alone, which PET-MAD quenched and r²SCAN relaxed. They are from PBE0 with 1/ε∞ of exact exchange, in one snapshot of PET-MAD's zero-point and 300 K vibrations. The channel's edges are HSE06's at r²SCAN's lattice, with the valence edge raised as spin–orbit coupling raises r²SCAN's. The code is our DFT code, but for the channel's lattice and spin–orbit shift and the glass's ε∞, which are VASP's.", "check_against_measurements": {"summary": "This method failed its check, against internal photoemission from one group on 12 channels and photoemission from seven groups on silicon. Between channels, a change in the insulator's conduction edge over the channel's valence edge was 0.68 eV off (root mean square), where 0.5 was allowed and predicting no change gives 0.70. A change of insulator was 0.69 eV off for electrons, against 0.64, and 0.87 for holes, against 0.92. Without silica, both were about twice as far off as predicting no change. Against internal photoemission, the conduction edges of insulators other than silica lay 0.5 eV too low on silicon, on average, and 0.5 eV too high on germanium. Barriers for holes were 0.7 eV too high on average, and Al₂O₃'s and HfO₂'s on silicon 0.9 to 2.3 eV too high. Nine of the alloy channels weren't compared, SiGe among them. The channel's gap, which the barrier for electrons subtracts, is unchecked, as are the density, the permittivity and the bonds.", "properties": {}}, "caveats": ["The potential feels no long-range field, and it sets where the ions near the interface end up, and so the interface's dipole. Melting eight pairs again in r²SCAN moved their mean barriers by up to 0.7 eV, and the standard errors leave that out.", "A stack has a gap if r²SCAN gives it over 0.3 eV at its one k-point. The others are averaged in, and the mean is unsound if they are the majority.", "By our own rule, a cell is partly crystallised if its cations' strongest Bragg peak is over half a perfect crystal's. Glassy ones have 0.15 to 0.4 of it, and some lie between.", "The hybrid's gaps of these glasses can miss those of real films by about 2 eV either way. Silica's is 9.9 eV against a measured 8.9 (Afanas'ev and Stesmans, 2000)."], "this_stack": {"electron_barrier_ev": 3.402, "hole_barrier_ev": 4.591, "r2scan_gap_at_one_k_point_ev": 0.359}, "mean_of_all_stacks": {"electron_barrier_ev": null, "hole_barrier_ev": null, "percent_with_a_gap": 40.0}, "partly_crystallised": false, "strongest_bragg_peak_of_the_cations": 0.271, "mean_atom_of_the_channel_faces": {"bonds_to_insulator_anions": 2.188, "bonds_to_insulator_cations": 0.0, "bonds_along_the_face": 0.0, "share_with_under_four_bonds": 0.0}, "largest_force_left_ev_angstrom": 0.283, "quench_ps": 14.1, "structure_from_learned_potential": {"lattice_angstrom": [[10.99, 0.0, 0.0], [0.0, 10.99, 0.0], [0.0, 0.0, 38.312]], "sites_fractional": [["Si", 0.9595, 0.9819, 0.3597], ["Si", 0.284, 0.2798, 0.3605], ["Si", 0.9845, 0.4805, 0.3592], ["Si", 0.2814, 0.7588, 0.3554], ["Si", 0.4323, 0.9895, 0.3781], ["Si", 0.794, 0.266, 0.3581], ["Si", 0.4821, 0.4894, 0.3573], ["Si", 0.7558, 0.779, 0.3522], ["Ge", 0.1307, 0.3744, 0.3243], ["Si", 0.3861, 0.1216, 0.3285], ["Ge", 0.123, 0.8756, 0.3281], ["Si", 0.3871, 0.6278, 0.3188], ["Ge", 0.6316, 0.3704, 0.3274], ["Si", 0.882, 0.1259, 0.3194], ["Ge", 0.6073, 0.8924, 0.3216], ["Si", 0.8764, 0.6266, 0.3244], ["Si", 0.0069, 0.2527, 0.2864], ["Ge", 0.2508, 0.0039, 0.2899], ["Si", 0.0018, 0.7504, 0.2884], ["Ge", 0.2515, 0.502, 0.2865], ["Si", 0.5052, 0.2462, 0.2895], ["Ge", 0.7491, 0.0021, 0.2857], ["Si", 0.5059, 0.7548, 0.2847], ["Ge", 0.7505, 0.5008, 0.288], ["Si", 0.1236, 0.1264, 0.251], ["Si", 0.3764, 0.3736, 0.251], ["Si", 0.1236, 0.6264, 0.251], ["Si", 0.3764, 0.8736, 0.251], ["Si", 0.6236, 0.1264, 0.251], ["Si", 0.8764, 0.3736, 0.251], ["Si", 0.6236, 0.6264, 0.251], ["Si", 0.8764, 0.8736, 0.251], ["Si", 0.9986, 0.0014, 0.2159], ["Si", 0.2514, 0.2486, 0.2159], ["Si", 0.9986, 0.5014, 0.2159], ["Si", 0.2514, 0.7486, 0.2159], ["Si", 0.4986, 0.0014, 0.2159], ["Si", 0.7514, 0.2486, 0.2159], ["Si", 0.4986, 0.5014, 0.2159], ["Si", 0.7514, 0.7486, 0.2159], ["Ge", 0.1236, 0.3736, 0.1801], ["Si", 0.3764, 0.1264, 0.1801], ["Ge", 0.1236, 0.8736, 0.1801], ["Si", 0.3764, 0.6264, 0.1801], ["Ge", 0.6236, 0.3736, 0.1801], ["Si", 0.8764, 0.1264, 0.1801], ["Ge", 0.6236, 0.8736, 0.1801], ["Si", 0.8764, 0.6264, 0.1801], ["Si", 0.9986, 0.2486, 0.1434], ["Ge", 0.2514, 0.0014, 0.1434], ["Si", 0.9986, 0.7486, 0.1434], ["Ge", 0.2514, 0.5014, 0.1434], ["Si", 0.4986, 0.2486, 0.1434], ["Ge", 0.7514, 0.0014, 0.1434], ["Si", 0.4986, 0.7486, 0.1434], ["Ge", 0.7514, 0.5014, 0.1434], ["Si", 0.1236, 0.1264, 0.1076], ["Si", 0.3764, 0.3736, 0.1076], ["Si", 0.1236, 0.6264, 0.1076], ["Si", 0.3764, 0.8736, 0.1076], ["Si", 0.6236, 0.1264, 0.1076], ["Si", 0.8764, 0.3736, 0.1076], ["Si", 0.6236, 0.6264, 0.1076], ["Si", 0.8764, 0.8736, 0.1076], ["Si", 0.006, 0.9988, 0.0711], ["Si", 0.2554, 0.2405, 0.0715], ["Si", 0.0035, 0.4992, 0.0724], ["Si", 0.2479, 0.7505, 0.0716], ["Si", 0.502, 0.9974, 0.071], ["Si", 0.7515, 0.2515, 0.0724], ["Si", 0.5045, 0.496, 0.0738], ["Si", 0.7491, 0.7483, 0.0733], ["Ge", 0.115, 0.3545, 0.0375], ["Si", 0.3841, 0.1218, 0.0329], ["Ge", 0.1274, 0.8721, 0.0308], ["Si", 0.3796, 0.62, 0.0414], ["Ge", 0.6227, 0.3734, 0.0353], ["Si", 0.8892, 0.1386, 0.0392], ["Ge", 0.6203, 0.8602, 0.035], ["Si", 0.8809, 0.6334, 0.0389], ["Si", 0.964, 0.2745, 0.9917], ["Ge", 0.2796, 0.9812, 0.9927], ["Si", 0.9645, 0.7749, 0.9985], ["Ge", 0.2748, 0.4693, 0.008], ["Si", 0.4859, 0.268, 0.998], ["Ge", 0.7726, 0.991, 0.0092], ["Si", 0.4732, 0.7463, 0.0007], ["Ge", 0.7667, 0.4999, 0.0017], ["O", 0.7172, 0.7502, 0.8467], ["P", 0.7546, 0.049, 0.8875], ["O", 0.2916, 0.8919, 0.8837], ["O", 0.5089, 0.9899, 0.9526], ["P", 0.8687, 0.6013, 0.5773], ["O", 0.2791, 0.548, 0.4943], ["O", 0.2143, 0.062, 0.7139], ["O", 0.9361, 0.9703, 0.6877], ["O", 0.1946, 0.7609, 0.5721], ["P", 0.161, 0.2609, 0.9442], ["O", 0.2206, 0.5378, 0.9683], ["O", 0.2343, 0.229, 0.3978], ["O", 0.084, 0.4152, 0.5014], ["O", 0.4862, 0.6632, 0.9649], ["O", 0.2227, 0.176, 0.9681], ["O", 0.365, 0.2006, 0.4525], ["P", 0.6229, 0.7886, 0.648], ["P", 0.5042, 0.2328, 0.4427], ["O", 0.7293, 0.1126, 0.6453], ["O", 0.8501, 0.8848, 0.3637], ["O", 0.517, 0.2305, 0.4041], ["O", 0.816, 0.6891, 0.5471], ["O", 0.1591, 0.6277, 0.4444], ["P", 0.001, 0.8074, 0.8323], ["P", 0.255, 0.8029, 0.8526], ["O", 0.6128, 0.8656, 0.4551], ["P", 0.3063, 0.5819, 0.4531], ["O", 0.5041, 0.0878, 0.7028], ["O", 0.3449, 0.8377, 0.8214], ["O", 0.0814, 0.1963, 0.9144], ["O", 0.9293, 0.1698, 0.9611], ["O", 0.9051, 0.6126, 0.6731], ["O", 0.8418, 0.9213, 0.5933], ["O", 0.1357, 0.9803, 0.7723], ["O", 0.9032, 0.3603, 0.3669], ["O", 0.7575, 0.5578, 0.9569], ["O", 0.9518, 0.9202, 0.8073], ["O", 0.7437, 0.9081, 0.8971], ["O", 0.3024, 0.689, 0.771], ["O", 0.1934, 0.5271, 0.5543], ["O", 0.1031, 0.832, 0.92], ["P", 0.2664, 0.1368, 0.4285], ["P", 0.8726, 0.9402, 0.7233], ["O", 0.3265, 0.4694, 0.4333], ["P", 0.7131, 0.9257, 0.5856], ["O", 0.5936, 0.256, 0.6064], ["O", 0.5054, 0.0705, 0.6347], ["O", 0.8093, 0.6952, 0.9068], ["O", 0.0496, 0.5291, 0.395], ["P", 0.8573, 0.1167, 0.4205], ["O", 0.5676, 0.9708, 0.3982], ["O", 0.8582, 0.3723, 0.993], ["P", 0.8709, 0.7083, 0.6494], ["P", 0.2253, 0.1081, 0.7575], ["O", 0.5645, 0.8896, 0.6725], ["O", 0.2493, 0.6742, 0.8597], ["O", 0.516, 0.7088, 0.9001], ["P", 0.6637, 0.602, 0.4052], ["O", 0.3825, 0.6914, 0.4527], ["O", 0.2511, 0.3531, 0.9268], ["O", 0.3847, 0.8521, 0.3701], ["O", 0.7647, 0.0026, 0.4293], ["P", 0.0025, 0.9519, 0.771], ["O", 0.5943, 0.6522, 0.5645], ["O", 0.3684, 0.8454, 0.9981], ["O", 0.5679, 0.6702, 0.6483], ["O", 0.3713, 0.539, 0.9202], ["O", 0.7186, 0.0677, 0.9709], ["P", 0.3794, 0.7435, 0.7389], ["P", 0.6968, 0.7504, 0.4656], ["O", 0.925, 0.8319, 0.8663], ["O", 0.0067, 0.6333, 0.5791], ["O", 0.7724, 0.1863, 0.3939], ["O", 0.8317, 0.4754, 0.575], ["P", 0.5995, 0.3253, 0.5647], ["O", 0.9, 0.9059, 0.9945], ["O", 0.2679, 0.9674, 0.9453], ["P", 0.2555, 0.9436, 0.6975], ["O", 0.1446, 0.8764, 0.681], ["O", 0.7452, 0.0816, 0.8511], ["O", 0.2998, 0.8601, 0.727], ["O", 0.5665, 0.0869, 0.4556], ["O", 0.5585, 0.3152, 0.4678], ["O", 0.9971, 0.6911, 0.8151], ["O", 0.3919, 0.3759, 0.9887], ["P", 0.6746, 0.7227, 0.5428], ["O", 0.5356, 0.5625, 0.392], ["O", 0.9344, 0.701, 0.9614], ["O", 0.1621, 0.0912, 0.4471], ["P", 0.4086, 0.7301, 0.7992], ["O", 0.6752, 0.8677, 0.5491], ["P", 0.1578, 0.5163, 0.5127], ["P", 0.4908, 0.0129, 0.6722], ["O", 0.55, 0.2149, 0.9616], ["O", 0.474, 0.8005, 0.7667], ["O", 0.0682, 0.3421, 0.964], ["O", 0.7599, 0.5131, 0.3994], ["O", 0.1292, 0.8657, 0.841], ["O", 0.4897, 0.398, 0.5634], ["O", 0.8725, 0.3068, 0.9078], ["O", 0.745, 0.9124, 0.7235], ["O", 0.0888, 0.6503, 0.5176], ["P", 0.7976, 0.6904, 0.9482], ["O", 0.9682, 0.8478, 0.7435], ["O", 0.3412, 0.0344, 0.4088], ["O", 0.1336, 0.5411, 0.9072], ["O", 0.8254, 0.6714, 0.6118], ["O", 0.4174, 0.6701, 0.7097], ["O", 0.7168, 0.7832, 0.9632], ["P", 0.03, 0.9282, 0.6579], ["O", 0.2269, 0.664, 0.3841], ["O", 0.7622, 0.7957, 0.6603], ["O", 0.6237, 0.8557, 0.6113], ["O", 0.0263, 0.7573, 0.4022], ["P", 0.7872, 0.7899, 0.8763], ["P", 0.4315, 0.6698, 0.9267], ["P", 0.626, 0.9877, 0.4344], ["O", 0.3123, 0.7481, 0.9335], ["O", 0.8952, 0.1814, 0.4513], ["P", 0.2321, 0.8608, 0.9217], ["O", 0.8852, 0.0747, 0.9052], ["O", 0.9788, 0.8053, 0.6434], ["O", 0.3448, 0.0757, 0.7702], ["O", 0.6886, 0.7297, 0.3884], ["P", 0.6004, 0.0856, 0.9502], ["O", 0.8263, 0.7707, 0.4628], ["O", 0.3724, 0.3964, 0.3651], ["P", 0.2329, 0.5018, 0.929], ["P", 0.1078, 0.6538, 0.4077], ["O", 0.6397, 0.6408, 0.4446], ["O", 0.9185, 0.0461, 0.7511], ["P", 0.1298, 0.6585, 0.5577], ["O", 0.4739, 0.6376, 0.8179], ["P", 0.9336, 0.1994, 0.9209], ["O", 0.9587, 0.0532, 0.3979], ["O", 0.1441, 0.2115, 0.7601], ["O", 0.3509, 0.9592, 0.6681], ["P", 0.632, 0.1314, 0.6203], ["O", 0.653, 0.1096, 0.9116], ["O", 0.6497, 0.0548, 0.5841], ["O", 0.0637, 0.0241, 0.6344], ["O", 0.6437, 0.7183, 0.5027]]}, "structure_after_r2scan": {"lattice_angstrom": [[10.99, 0.0, 0.0], [0.0, 10.99, 0.0], [0.0, 0.0, 38.312]], "sites_fractional": [["Si", 0.9576, 0.9812, 0.3588], ["Si", 0.2807, 0.2762, 0.3586], ["Si", 0.9848, 0.4805, 0.3594], ["Si", 0.2802, 0.7683, 0.3547], ["Si", 0.4293, 0.0042, 0.3786], ["Si", 0.7943, 0.2673, 0.359], ["Si", 0.4776, 0.4844, 0.358], ["Si", 0.7617, 0.7706, 0.3544], ["Ge", 0.1283, 0.3747, 0.3236], ["Si", 0.3822, 0.119, 0.3252], ["Ge", 0.1194, 0.877, 0.3276], ["Si", 0.3802, 0.6241, 0.3207], ["Ge", 0.6303, 0.3688, 0.3285], ["Si", 0.881, 0.1286, 0.3202], ["Ge", 0.62, 0.8724, 0.3188], ["Si", 0.8768, 0.6234, 0.3237], ["Si", 0.0054, 0.2513, 0.286], ["Ge", 0.2478, 0.002, 0.2887], ["Si", 0.0004, 0.7503, 0.2883], ["Ge", 0.2503, 0.5014, 0.2861], ["Si", 0.5044, 0.2475, 0.2892], ["Ge", 0.7494, 0.0055, 0.2859], ["Si", 0.497, 0.7472, 0.2849], ["Ge", 0.7482, 0.4985, 0.2881], ["Si", 0.1236, 0.1264, 0.251], ["Si", 0.3764, 0.3736, 0.251], ["Si", 0.1236, 0.6264, 0.251], ["Si", 0.3764, 0.8736, 0.251], ["Si", 0.6236, 0.1264, 0.251], ["Si", 0.8764, 0.3736, 0.251], ["Si", 0.6236, 0.6264, 0.251], ["Si", 0.8764, 0.8736, 0.251], ["Si", 0.9986, 0.0014, 0.2159], ["Si", 0.2514, 0.2486, 0.2159], ["Si", 0.9986, 0.5014, 0.2159], ["Si", 0.2514, 0.7486, 0.2159], ["Si", 0.4986, 0.0014, 0.2159], ["Si", 0.7514, 0.2486, 0.2159], ["Si", 0.4986, 0.5014, 0.2159], ["Si", 0.7514, 0.7486, 0.2159], ["Ge", 0.1236, 0.3736, 0.1801], ["Si", 0.3764, 0.1264, 0.1801], ["Ge", 0.1236, 0.8736, 0.1801], ["Si", 0.3764, 0.6264, 0.1801], ["Ge", 0.6236, 0.3736, 0.1801], ["Si", 0.8764, 0.1264, 0.1801], ["Ge", 0.6236, 0.8736, 0.1801], ["Si", 0.8764, 0.6264, 0.1801], ["Si", 0.9986, 0.2486, 0.1434], ["Ge", 0.2514, 0.0014, 0.1434], ["Si", 0.9986, 0.7486, 0.1434], ["Ge", 0.2514, 0.5014, 0.1434], ["Si", 0.4986, 0.2486, 0.1434], ["Ge", 0.7514, 0.0014, 0.1434], ["Si", 0.4986, 0.7486, 0.1434], ["Ge", 0.7514, 0.5014, 0.1434], ["Si", 0.1236, 0.1264, 0.1076], ["Si", 0.3764, 0.3736, 0.1076], ["Si", 0.1236, 0.6264, 0.1076], ["Si", 0.3764, 0.8736, 0.1076], ["Si", 0.6236, 0.1264, 0.1076], ["Si", 0.8764, 0.3736, 0.1076], ["Si", 0.6236, 0.6264, 0.1076], ["Si", 0.8764, 0.8736, 0.1076], ["Si", 0.0027, 0.9988, 0.0723], ["Si", 0.2512, 0.2461, 0.0721], ["Si", 0.003, 0.5007, 0.0724], ["Si", 0.2476, 0.7507, 0.072], ["Si", 0.5004, 0.0004, 0.0709], ["Si", 0.7498, 0.2517, 0.0729], ["Si", 0.503, 0.4968, 0.0738], ["Si", 0.7467, 0.7504, 0.0733], ["Ge", 0.12, 0.3636, 0.0361], ["Si", 0.3808, 0.1318, 0.0341], ["Ge", 0.121, 0.8706, 0.0323], ["Si", 0.3814, 0.6243, 0.0411], ["Ge", 0.6193, 0.3719, 0.0352], ["Si", 0.89, 0.1404, 0.0404], ["Ge", 0.621, 0.8663, 0.0344], ["Si", 0.8787, 0.6347, 0.0392], ["Si", 0.9711, 0.2778, 0.9955], ["Ge", 0.2725, 0.9873, 0.9986], ["Si", 0.9579, 0.779, 0.9992], ["Ge", 0.2764, 0.4806, 0.0068], ["Si", 0.4778, 0.2748, 0.9973], ["Ge", 0.7737, 0.9976, 0.0103], ["Si", 0.4713, 0.7569, 0.0017], ["Ge", 0.767, 0.4952, 0.0037], ["O", 0.7205, 0.7556, 0.8484], ["P", 0.7544, 0.0485, 0.891], ["O", 0.2755, 0.9303, 0.8883], ["O", 0.5151, 0.9855, 0.9561], ["P", 0.8538, 0.6208, 0.5811], ["O", 0.2437, 0.5741, 0.4983], ["O", 0.1555, 0.0822, 0.7127], ["O", 0.8724, 0.9787, 0.695], ["O", 0.1887, 0.7738, 0.5853], ["P", 0.1511, 0.2875, 0.9428], ["O", 0.2119, 0.5543, 0.9687], ["O", 0.2237, 0.2206, 0.395], ["O", 0.0227, 0.4894, 0.5026], ["O", 0.4752, 0.6806, 0.9642], ["O", 0.2271, 0.2092, 0.9648], ["O", 0.3699, 0.1903, 0.4455], ["P", 0.561, 0.7877, 0.6484], ["P", 0.5034, 0.1983, 0.4308], ["O", 0.6483, 0.1325, 0.6403], ["O", 0.8459, 0.886, 0.3633], ["O", 0.4949, 0.1503, 0.3926], ["O", 0.789, 0.7009, 0.551], ["O", 0.1436, 0.6496, 0.4447], ["P", 0.9933, 0.8273, 0.8358], ["P", 0.2415, 0.8485, 0.856], ["O", 0.6131, 0.8592, 0.4587], ["P", 0.2839, 0.5967, 0.4566], ["O", 0.4425, 0.0912, 0.7009], ["O", 0.3263, 0.8992, 0.8251], ["O", 0.0702, 0.2158, 0.914], ["O", 0.9436, 0.1676, 0.965], ["O", 0.8512, 0.636, 0.6802], ["O", 0.7728, 0.9314, 0.596], ["O", 0.0729, 0.0261, 0.7734], ["O", 0.9027, 0.3621, 0.3691], ["O", 0.7616, 0.5501, 0.9582], ["O", 0.9202, 0.937, 0.8141], ["O", 0.7428, 0.907, 0.9009], ["O", 0.2951, 0.7288, 0.779], ["O", 0.1518, 0.5543, 0.558], ["O", 0.0905, 0.866, 0.9252], ["P", 0.2541, 0.1297, 0.4259], ["P", 0.8139, 0.9359, 0.7306], ["O", 0.3013, 0.479, 0.4394], ["P", 0.6465, 0.9231, 0.5858], ["O", 0.4928, 0.2452, 0.5994], ["O", 0.429, 0.0639, 0.6328], ["O", 0.8003, 0.6908, 0.9088], ["O", 0.0539, 0.5368, 0.3938], ["P", 0.852, 0.1064, 0.4203], ["O", 0.5533, 0.9365, 0.3999], ["O", 0.8541, 0.3645, 0.9965], ["P", 0.8165, 0.7213, 0.6534], ["P", 0.1539, 0.151, 0.7541], ["O", 0.504, 0.8938, 0.6713], ["O", 0.2463, 0.7176, 0.8591], ["O", 0.4986, 0.741, 0.9001], ["P", 0.6584, 0.595, 0.4062], ["O", 0.3692, 0.6993, 0.4568], ["O", 0.2273, 0.3857, 0.9223], ["O", 0.3863, 0.8654, 0.364], ["O", 0.76, 0.9858, 0.4252], ["P", 0.9483, 0.9728, 0.7764], ["O", 0.5722, 0.6312, 0.565], ["O", 0.3648, 0.8547, 0.0003], ["O", 0.5082, 0.6685, 0.6501], ["O", 0.3558, 0.5677, 0.9189], ["O", 0.7176, 0.0842, 0.9733], ["P", 0.3453, 0.7899, 0.7442], ["P", 0.6897, 0.737, 0.4682], ["O", 0.9247, 0.8276, 0.8712], ["O", 0.9803, 0.6847, 0.5847], ["O", 0.7698, 0.1832, 0.3946], ["O", 0.8455, 0.4909, 0.5773], ["P", 0.5249, 0.3531, 0.5672], ["O", 0.8954, 0.9096, 0.9928], ["O", 0.2636, 0.9911, 0.9509], ["P", 0.1932, 0.9565, 0.7011], ["O", 0.0802, 0.8863, 0.687], ["O", 0.7498, 0.0762, 0.8541], ["O", 0.2362, 0.8832, 0.7331], ["O", 0.5674, 0.0784, 0.4512], ["O", 0.5691, 0.3089, 0.4385], ["O", 0.0071, 0.7211, 0.8142], ["O", 0.393, 0.3888, 0.9865], ["P", 0.6464, 0.7125, 0.5444], ["O", 0.5295, 0.563, 0.3921], ["O", 0.9334, 0.7022, 0.962], ["O", 0.1556, 0.1037, 0.4494], ["P", 0.3998, 0.7993, 0.8031], ["O", 0.6224, 0.8563, 0.5497], ["P", 0.1182, 0.5665, 0.516], ["P", 0.425, 0.0126, 0.6712], ["O", 0.5389, 0.2155, 0.9613], ["O", 0.4355, 0.8723, 0.7672], ["O", 0.0551, 0.3599, 0.9637], ["O", 0.7513, 0.5024, 0.4014], ["O", 0.1117, 0.9038, 0.8449], ["O", 0.406, 0.4023, 0.5586], ["O", 0.849, 0.3021, 0.9155], ["O", 0.6932, 0.8864, 0.7291], ["O", 0.08, 0.7102, 0.5255], ["P", 0.7959, 0.6842, 0.9506], ["O", 0.9249, 0.862, 0.75], ["O", 0.3124, 0.0172, 0.4065], ["O", 0.1202, 0.5862, 0.9086], ["O", 0.7895, 0.6745, 0.6155], ["O", 0.3862, 0.7211, 0.7145], ["O", 0.7131, 0.7735, 0.9664], ["P", 0.9667, 0.9442, 0.6647], ["O", 0.2263, 0.6831, 0.3864], ["O", 0.6989, 0.8016, 0.6603], ["O", 0.5585, 0.848, 0.6108], ["O", 0.0134, 0.7626, 0.3991], ["P", 0.7838, 0.7898, 0.8797], ["P", 0.4176, 0.6963, 0.927], ["P", 0.6243, 0.967, 0.4327], ["O", 0.2985, 0.7739, 0.9353], ["O", 0.8807, 0.1595, 0.4536], ["P", 0.2204, 0.8904, 0.9266], ["O", 0.883, 0.0754, 0.9093], ["O", 0.9161, 0.8265, 0.6474], ["O", 0.2745, 0.1356, 0.7686], ["O", 0.6934, 0.7226, 0.3904], ["P", 0.5983, 0.0882, 0.9524], ["O", 0.8198, 0.7532, 0.4676], ["O", 0.3759, 0.3841, 0.3693], ["P", 0.2173, 0.5318, 0.9286], ["P", 0.1017, 0.6659, 0.4065], ["O", 0.6302, 0.6343, 0.4455], ["O", 0.8412, 0.0472, 0.7585], ["P", 0.1118, 0.6918, 0.5658], ["O", 0.491, 0.728, 0.8203], ["P", 0.9275, 0.2021, 0.9255], ["O", 0.9572, 0.0502, 0.3979], ["O", 0.0652, 0.2475, 0.7509], ["O", 0.2864, 0.9556, 0.6707], ["P", 0.5481, 0.1308, 0.6158], ["O", 0.6488, 0.1078, 0.9132], ["O", 0.5716, 0.0456, 0.5816], ["O", 0.0021, 0.0443, 0.6429], ["O", 0.6272, 0.703, 0.5041]]}, "definitions": "The barrier for holes is the channel's valence edge less the insulator's, and that for electrons is the insulator's conduction edge less the channel's. By our own rule, the glass's valence edge passes over one filled level for every 20 anions, which in oxides usually puts it 0.2 to 0.7 eV under the highest, and with nitrogen can put it further. Its conduction edge passes over up to as many empty levels that are spread over fewer than ten atoms.", "notes_on_the_results": {"why_null": "Most of this design's stacks have no gap, so charge can cross their interfaces and pin the line-up. The mean barriers are left null, as are those of each stack with no gap."}, "run_times": ["r²SCAN and HSE06 on the channel's crystal in our DFT code (8 atoms): 120 s on 16 vCPUs (Intel Xeon).", "melt, quench and vibrations of the glass with PET-MAD, 6 runs (112 atoms): 2,227 to 4,585 s each on 4 vCPUs (AMD EPYC).", "r²SCAN relaxation of the glass in our DFT code, 6 runs (112 atoms): 419 to 1,302 s each on 16 vCPUs (AMD EPYC, Intel Xeon).", "levels of the glass in our DFT code, once with HSE06 and twice with dielectric-dependent PBE0, 6 runs (112 atoms): 231 to 445 s each on 16 vCPUs (AMD EPYC, Intel Xeon).", "melt and quench of the insulator on the channel with PET-MAD, 10 runs (230 atoms): 1,054 to 1,429 s each on 16 vCPUs (AMD EPYC, Intel Xeon).", "r²SCAN relaxation of the stack in our DFT code, 10 runs (230 atoms): 230 to 371 s each on 16 vCPUs (AMD EPYC, Intel Xeon)."]}